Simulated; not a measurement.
{"formula": "Mn2FeAlO6", "space_group": "P1", "property": "Bader charges", "method": {"name": "r²SCAN+U (U = 1.7 eV on Mn and 2.5 eV on Fe), with Bader's analysis of the density", "program": "our DFT code", "known_error": "In our tests on over 100 crystals, our DFT code's and VASP's mean charges of an element differed by 0.01 e in the median, and by about 0.3 e at most, in perchlorates, where our DFT code's match a calculation with all the electrons."}, "notes": ["Sites are numbered by element in the order of the structure's list, and are given only where an element's atoms differ by 0.05 e or more.", "A Bader charge is not an oxidation state: in a salt it's usually smaller, and in an alloy it also counts how the atoms share the space.", "Our own script averages the atoms' charges, and gives any maximum of the density on a bond between two like atoms of a non-metal or metalloid to those atoms.", "The remaining notes are on the crystal's structure and ground state.", "In our tests on oxides, the gap in r²SCAN with a U missed measured ones by 0.5 eV on average, and was about as often too wide as too narrow.", "r²SCAN+U can choose the wrong magnetic order, or give one to a crystal that really has none."], "structure": {"cell": {"a": 4.959, "b": 5.019, "c": 5.295, "alpha": 64.91, "beta": 62.47, "gamma": 60.37}, "sites": [["Mn", "1a", 0, 0, 0], ["Mn", "1a", 0.5028, 0.5009, 0.4863], ["Fe", "1a", 0.7117, 0.7158, 0.8729], ["Al", "1a", 0.1971, 0.2043, 0.3928], ["O", "1a", 0.1113, 0.4195, 0.6695], ["O", "1a", 0.2864, 0.9336, 0.1867], ["O", "1a", 0.401, 0.8108, 0.6867], ["O", "1a", 0.5812, 0.29, 0.2014], ["O", "1a", 0.8166, 0.0947, 0.6999], ["O", "1a", 0.9038, 0.5673, 0.2156]], "relaxed_in": "r²SCAN+U (U = 1.7 eV on Mn and 2.5 eV on Fe)", "starting_structure": "a calculated one from the Alexandria database"}, "values": {"mean_charges_e": {"Mn": 1.84, "Fe": 1.9, "Al": 2.59, "O": -1.36}, "charges_of_unlike_sites_e": {"O1": -1.35, "O2": -1.39, "O3": -1.32, "O4": -1.37, "O5": -1.34, "O6": -1.39}, "mean_basin_volumes_Å3": {"Mn": 7.8, "Fe": 7.8, "Al": 3.3, "O": 11.9}}, "ground_state": {"method": "r²SCAN+U", "program": "our DFT code", "energy_above_hull_meV_per_atom": 50, "magnetic_order": "ferrimagnetic"}, "run_times": {"this_property": ["Our DFT code, r²SCAN+U single point with Bader charges (10 atoms, 448 k-points, spin-polarised): 62 s on 16 vCPUs (AMD EPYC)."]}}